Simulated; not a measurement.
{"formula": "CsTmZnTe3", "space_group": "Cmcm", "property": "an insulator's optical gap, which is its quasiparticle gap less the exciton's binding", "method": {"name": "G₀W₀ with the Wannier–Mott model, starting from the crystal as relaxed in r²SCAN+rVV10", "program": "dft", "as_run": ["Optical gap by G₀W₀, with the Wannier–Mott model in place of the Bethe–Salpeter equation, in the DFT code, from r²SCAN's states on its structure from r²SCAN+rVV10. Spin–orbit coupling, phonons and the ions' screening are left out."], "by_quantity": ["optical gap: G₀W₀ and the Wannier–Mott model, for the lowest exciton, which may be dark or indirect; with the binding by the Wannier–Mott model"], "in_general": "The lowest singlet exciton's binding energy is taken off G₀W₀'s gap from r²SCAN, which copper can make 1 eV too low. Spin–orbit coupling, phonons and the ions' screening are left out. The result missed 45 measured optical gaps above 3 eV by 0.4 eV on average, against HSE06's 0.8. It was 0.3 eV too high in d⁰ and f⁰ oxides under 5 eV, probably partly because our basis is incomplete, and averaged 0.3 too low above 5 eV. The DFT code calculates the quasiparticle levels and solves the equation. Our own scripts extrapolate both in k-points and basis, subtract the binding from the gap, and solve the Wannier–Mott model for an exciton that is too wide.", "caveats": ["No parameter was fitted to measurement, but r²SCAN is G₀W₀'s usual start here because it came nearest to measured gaps in tests, which may have included this crystal.", "Our PAW files hold the 4f electrons of Tm in the core, as those of a trivalent ion, so its 4f moments and levels are left out unless a method treats that shell by name."]}, "notes": ["Optical gap by G₀W₀, with the Wannier–Mott model in place of the Bethe–Salpeter equation, in the DFT code, from r²SCAN's states on its structure from r²SCAN+rVV10. Spin–orbit coupling, phonons and the ions' screening are left out.", "The 4f electrons of Tm are held in the core, so this is the gap between the other bands, and any 4f level inside it is missed. There is no harder PAW file with that core, so every run has the usual one for Tm. Spin–orbit coupling on Te can narrow the gap by tenths of an eV or more where its p or d states form a band edge, above all a degenerate one, and any change that the coupling has been found to make in this crystal's gap by another method is a guide to how much."], "caution": "Some of these results are doubtful; see the notes after them.", "structure": {"cell": {"a": 4.346, "b": 16.742, "c": 11.509}, "sites": [["Cs", "4c", 0, 0.2549, 0.25], ["Tm", "4a", 0, 0, 0], ["Zn", "4c", 0, 0.5401, 0.25], ["Te", "4c", 0, 0.9419, 0.25], ["Te", "8f", 0, 0.3784, 0.5547]], "relaxed_in": "r²SCAN+rVV10", "starting_structure": "a measured one from the Crystallography Open Database"}, "values": {"optical_gap_by_G₀W₀_and_the_Wannier–Mott_model_in_eV": "2.63 (with the binding by the Wannier–Mott model)", "energy_of_the_lowest_direct_exciton_by_G₀W₀_and_the_Wannier–Mott_model_in_eV": 2.63, "excess_of_the_least_direct_gap_over_the_band_gap_by_G₀W₀_before_the_exciton_in_eV": 0, "binding_energy_of_the_exciton_that_the_optical_gap_counts_in_eV": "0.11 (by the Wannier–Mott model)", "band_gap_by_G₀W₀_before_the_exciton_in_eV": 2.74, "is_found_to_have_a_dark_or_weak_lowest_exciton_with_no_bright_line_within_0.4_eV_(counted_as_no_if_its_brightness_isn't_calculated)": false}, "notes_on_the_results": {"notes": ["Band gap by G₀W₀: 2.74 eV, direct, at Γ. Other k-points, in another valley or along a flat band, lie so near an edge in energy that whether the gap is direct is too close to tell. Taken at face value, the conduction band is 0.01 eV higher at the zone-boundary point k = (0, 1, 0) than at Γ. Here k is in the reciprocal axes of the conventional cell.", "The exciton is too wide for the equation's k-meshes, so its binding there isn't settled. The Wannier–Mott model stands in, with r²SCAN's masses and an electronic permittivity of 6.07 by perturbation theory. It gives a binding energy of 0.11 eV. The model is solved variationally, with a hydrogen-like orbit that has its own radius along each axis, since a mean over directions would bind this exciton too weakly. The exciton's brightness isn't calculated.", "Optical gap: 2.63 eV, with a numerical error of about 0.08 eV."], "on_the_method": {"caveats": ["The exciton is too wide for the equation's k-meshes, so its binding there isn't settled. The Wannier–Mott model stands in, with r²SCAN's masses and an electronic permittivity of 6.07 by perturbation theory. It gives a binding energy of 0.11 eV."], "uncertainty_of_the_calculation": {"optical gap": "0.08 eV"}}}, "run_times": {"this_calculation": ["G₀W₀@r²SCAN quasiparticle energies with their ground state, 3 runs (12 atoms): from 26 s (4 k-points, 1,031 bands, 100 eV screening cutoff) to 69 s (4 k-points, 1,111 bands, 105 eV screening cutoff) on 4 vCPUs (AMD EPYC), summing to 2.4 min.", "G₀W₀@r²SCAN quasiparticle energies with their ground state, 2 runs (12 atoms): 62 s (20 k-points, 1,031 bands, 100 eV screening cutoff) and 3.7 min (4 k-points, 2,103 bands, 165 eV screening cutoff) on 16 vCPUs.", "G₀W₀@r²SCAN quasiparticle energies with their ground state (12 atoms, 4 k-points, 4,074 bands, 260 eV screening cutoff): 2.7 min on 60 vCPUs (AMD EPYC).", "r²SCAN+rVV10 single point with band energies (12 atoms, 24 k-points, bands at 8 k-points): 8 s on 4 vCPUs (AMD EPYC).", "r²SCAN single point, 2 runs (12 atoms): 7 s (24 k-points) and 13 s (120 k-points) on 4 vCPUs (AMD EPYC).", "r²SCAN single point with band energies, 2 runs (12 atoms): 9 s (24 k-points, bands at 49 k-points) and 10 s (120 k-points, bands at 53 k-points) on 16 vCPUs (Intel Xeon).", "r²SCAN single point with band energies, 2 runs (12 atoms): 7 s (24 k-points, bands at 8 k-points) and 15 s (120 k-points, bands at 15 k-points) on 4 vCPUs (AMD EPYC).", "r²SCAN DFPT permittivity and Born charges with their ground state (12 atoms, 81 k-points, 576-point k-mesh for the field's response in a reduced basis): 4.2 min on 16 vCPUs (AMD EPYC).", "BSE@r²SCAN singlet and triplet excitons with their ground state and RPA screening, 4 runs (12 atoms, 6 valence and 5 conduction bands, 336 empty bands in the screening, 50 eV screening cutoff): from 58 s (20 k-points) to 12 min (81 k-points) on 16 vCPUs, summing to 16 min.", "Together these used 9.6 vCPU-hours."]}}